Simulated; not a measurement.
{"formula": "YRuGa3", "space_group": "Pm-3m", "property": "pair of antisites", "of": {"defect": "Ga and Ru on each other's sites", "charge": 0}, "method": {"name": "r²SCAN supercell, relaxed in a fixed cell", "program": "dft", "known_error": "It wasn't checked against measurement; in our tests larger cells changed it by up to 0.52 eV, and may change it by more where the two atoms aren't neighbours or leave their sites."}, "notes": ["Two nearby atoms of unlike elements, from among Ga, Ru and Y, were exchanged in a supercell of 60 atoms that repeats every 11.1 Å, and all atoms were relaxed in the fixed cell.", "An element's sites are numbered in the order in which the structure lists them."], "structure": {"cell": {"a": 6.387}, "sites": [["Y", "3c", 0, 0.5, 0.5], ["Ru", "3d", 0.5, 0, 0], ["Ga", "1b", 0.5, 0.5, 0.5], ["Ga", "8g", 0.2091, 0.2091, 0.2091]], "relaxed_in": "r²SCAN", "starting_structure": "a calculated one from the Materials Project"}, "values": {"energy_to_exchange_two_nearby_atoms_eV": 1.91}, "ground_state": {"method": "r²SCAN", "program": "dft", "energy_above_hull_meV_per_atom": 12, "magnetic_order": "none"}, "notes_on_the_results": {"notes": ["The cheapest pair is Ga2–Ru (2.65 Å), whose exchange takes 1.91 eV.", "The mean distance to the atoms that were nearest to each site goes from 2.76 to 2.77 Å with Ru on Ga2's site (3 Y, 4 Ga and 2 Ru, which end at 2.55 to 2.99 Å) and from 2.65 to 2.70 Å with Ga on Ru's site (1 Ru and 7 Ga, which end at 2.55 to 2.78 Å). The distances that shorten by 0.4 Å or more, to under 3.6 Å, are 1 Ga–Ru from 3.22 to 2.62 Å, 2 Ga–Ga from 3.78 to 3.07 Å and 1 Ga–Ga from 3.78 to 3.32 Å.", "A learned potential (PET-OMat) gave DFT its first guess, and found no other low minimum by pushing the atoms around this pair, leaving aside any in which it goes back. Further pairs were relaxed only with that potential, which puts Ga1–Ru (4.52 Å), Ga2–Y (2.95 Å), Ga1–Y (3.19 Å) and Ru–Y (3.19 Å) higher, though it can misrank them."]}, "run_times": {"this_property": ["The learned potential PET-OMat, relaxations of a supercell with an antisite pair (60 atoms, 5 defect positions): 38 s on 16 vCPUs (AMD EPYC).", "r²SCAN relaxation in a fixed cell, 2 runs (60 atoms, 3×3×3 k-mesh): 60 s (4 steps) and 67 s (5 steps) on 16 vCPUs (AMD EPYC).", "r²SCAN single point, 4 runs: from 9 s (15 atoms, 108 k-points) to 13 min (60 atoms, 3×3×3 k-mesh, spin-polarised) on 4 vCPUs (Intel Xeon), summing to 20 min.", "r²SCAN single point (60 atoms, 6×6×6 k-mesh): 4.3 min on 16 vCPUs (AMD EPYC).", "Together these used 3.2 vCPU-hours.", "Its runs, timed or not, include those on the perfect crystal."]}}